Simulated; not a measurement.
{"what": "The least recoil energy that knocks Si off a surface, as in sputtering and in the ion step of plasma atomic layer etching", "surface": "α-quartz SiO₂(0001) with 9.7 geminal silanols per nm², then modified (added HF: 1 in the cell, or 0.7 per nm²)", "kick": "It's given to the Si atom, and not to the ligands that hang on it, along the outward normal.", "series": "Other records change the material, its ending, the modifier, its coverage, the kicked atoms or the angle.", "method": "Born–Oppenheimer molecular dynamics in plane-wave PAW DFT, with r²SCAN in VASP, a cutoff of 400 eV and no dipole correction. It has Γ alone, Gaussian smearing of 0.08 eV, whose free energy it follows, and the PAW files F, H, O and Si.", "search": "The kicked atoms are given one common velocity, and the rest start still, at 0 K. Velocity Verlet moves them on VASP's forces, with no thermostat and a time step that keeps each move under about 0.1 Å. As bonds stretch, the electrons are solved again from spin-polarised starts, and a lower state is taken. A trial near the threshold then goes back to about where that state became the lower. The energy that it still gains is added to the outward motion of the kicked atoms and their ligands. A trial ends once the leading atom has turned back, or has come clear, with whatever it carries, by 2.5 Å more than the covalent radii's sum and at least 4 Å, or by 0.8 Å less once it's over the whole slab and pulled by under 0.2 eV/Å. One that does neither in 1.6 ps or 700 steps, or that nears the slab's next image, counts as not leaving. One that is clear counts as leaving if it has energy to spare. That is its kinetic energy along the normal, less the binding that remains and the numerical drift of the total energy, of which a hot molecule, or one with atoms that weren't kicked, is charged only its rise's share. The binding comes from the slab and the fragment calculated apart, each neutral and as it stands. Kicks are tried until one that takes it off and one that doesn't lie within 6%. That assumes that a stronger kick never does less, which can fail where the atom runs into others or can take them with it. Where that seemed likely, a weaker kick was tried too.", "limits": "This is one site and one direction, and counts only the first flight. What leaves is taken to be neutral, and the electrons stay in their lowest state that was found. Their total spin is free to change, which a real flight may be too quick for, and would then cost more. There are no vibrations, which would spread the threshold, and no spin–orbit coupling, which would lower it for a heavy open-shell atom. It isn't the ion energy at which sputtering begins, since an ion passes on only part of its energy, and that has to be turned outwards.", "check_against_measurements": "Three thresholds in r²SCAN were checked against electron-beam damage. A threshold's largest part is the energy to free an atom, which was checked by 24 elements' cohesive energies, without zero-point or spin–orbit terms. In r²SCAN those are a mean of 0.36 eV (6%) off, and the differences between elements 0.51 eV (25%), of which 94% have the right sign. The three thresholds meet the marks that were set beforehand, and those differences miss theirs, of 20%. Neither check has a surface of this sort, so it's unchecked.", "slab": "FH₂₉O₈₄Si₃₅, over 144 Å². The slab was cut from the bulk crystal, with five planes of Si. Its lowest layers are held at the bulk's places, and their cut bonds are capped with OH. Its top was annealed with the learned potential PET-MAD-S 1.6, and r²SCAN+rVV10 then chose among several forms. The modified layer is the lowest, in r²SCAN+rVV10 in our DFT code, of those that learned potentials proposed after 3,662 trial structures. A plasma leaves a layer that is less ordered, and often thicker. Its lattice is r²SCAN+rVV10's, from our DFT code. Its free atoms were relaxed in r²SCAN in VASP, to a largest force of 0.04 eV/Å.", "threshold_in_r²SCAN": {"eV": 19.1, "between_eV": [18.58, 19.6], "found": "as the middle of those two kicks, to within 2.7%", "the_Si_leaves_just_above_it_as": "SiF(OH)"}, "the_kicked_atoms": {"about": "In r²SCAN, before the kick. Bonds are judged by distance, up to 1.25 times the covalent radii's sum, but none is counted between a compound's cations, and only one for an H on a non-metal. Bader's charges scatter by about 0.1 e between like atoms.", "kicked_mass_Da": 28.1, "depth_of_the_Si_under_the_highest_atom_Å": 3.17, "bonds_to_the_rest_Å": {"Si–O": [1.6, 1.61, 1.62], "Si–F": [1.59]}, "in_the_way": "Going straight, a kicked Si would pass 1.26 Å from O 124. They're 1.62 Å apart at rest, and their covalent radii sum to 1.77. That atom is carried off too.", "Bader_charges_e": {"the_kicked_Si": 3.24, "mean_of_the_atoms_that_hold_it": {"F": -0.84, "O": -1.57}}, "the_slab's_gap_on_these_k_points_eV": 6.43}, "frozen_removal_energy": {"about": "The energy to take the kicked atoms far away with every atom frozen, theirs and the slab's, as single points on the r²SCAN structure. The slab and the free atoms are each neutral, and each the lowest that a few starting spins led to. The other methods start from r²SCAN's electronic states, and only rVV10 has long-range dispersion. Nothing relaxes, so it's more than a desorption energy.", "eV": {"r²SCAN": 21.54, "r²SCAN+rVV10": 21.68, "PBEsol": 21.78, "RPBE": 19.9, "HSE06": 21.51}, "the_methods": "agree that it costs energy", "spread_eV": 1.88, "spread_%_of_r²SCAN's": 8.7, "moments_in_r²SCAN_μB": {"free Si": 2, "the slab that is left": 4.0}}, "trials_in_r²SCAN": [{"kick_eV": 15.18, "outcome": "the Si turned back", "after_fs": 129, "steps_calculated": 118, "highest_rise_of_its_centre_with_any_ligands_still_near_it_Å": 1.81, "gained_by_changes_of_spin_state_eV": 0.03, "drift_of_the_total_energy_%_of_the_kick": 0.9}, {"kick_eV": 18.58, "outcome": "the Si turned back", "others_that_flew_clear_and_were_taken_out": ["OH, with 1.13 eV along the normal"], "after_fs": 138, "steps_calculated": 116, "highest_rise_of_its_centre_with_any_ligands_still_near_it_Å": 2.16, "gained_by_changes_of_spin_state_eV": 0.06, "drift_of_the_total_energy_%_of_the_kick": 1.4}, {"kick_eV": 19.6, "outcome": "SiF(OH) leaves", "after_fs": 184, "steps_calculated": 193, "highest_rise_of_its_centre_with_any_ligands_still_near_it_Å": 4.57, "kinetic_energy_along_the_normal_eV": 1.34, "binding_that_remains_eV": 0.08, "spare_eV": 1.13, "gained_by_changes_of_spin_state_eV": 0.06, "drift_of_the_total_energy_%_of_the_kick": 2.6}, {"kick_eV": 25.3, "outcome": "SiF(OH) leaves", "after_fs": 139, "steps_calculated": 131, "highest_rise_of_its_centre_with_any_ligands_still_near_it_Å": 5.98, "kinetic_energy_along_the_normal_eV": 5.5, "binding_that_remains_eV": 0.07, "spare_eV": 5.43, "gained_by_changes_of_spin_state_eV": 0.08, "drift_of_the_total_energy_%_of_the_kick": 0.0}, {"kick_eV": 30.46, "outcome": "SiF(OH) leaves, and is so stretched that it may come apart", "after_fs": 111, "steps_calculated": 107, "highest_rise_of_its_centre_with_any_ligands_still_near_it_Å": 6.26, "kinetic_energy_along_the_normal_eV": 7.32, "binding_that_remains_eV": 0.53, "spare_eV": 6.76, "gained_by_changes_of_spin_state_eV": 0.27, "drift_of_the_total_energy_%_of_the_kick": 0.1}], "the_slowest_flight_that_left": {"about": "In r²SCAN, after the kick of 19.6 eV. The rise, the kinetic energy and the pull are along the normal, for the centre of mass of the kicked atoms with any ligands that hung on them, less any that have broken away. Their moment is that within the PAW spheres, which hold only part of it.", "columns": ["fs", "rise_Å", "kinetic_energy_eV", "the_cell's_potential_energy_eV", "pull_back_eV_per_Å", "moment_μB"], "rows": [[11.15, 0.52, 5.6, 7.98, 4.84, 0.26], [25.02, 1.03, 3.77, 13.59, 2.66, 0.34], [41.52, 1.54, 2.55, 14.51, 2.27, 0.37], [61.02, 2.03, 1.77, 13.87, 1.07, 0.2], [83.94, 2.53, 1.5, 15.59, 0.14, 0.0], [106.73, 3.01, 1.4, 15.37, 0.26, 0.05], [131.2, 3.51, 1.35, 13.24, -0.03, 0.02], [156.4, 4.01, 1.35, 15.77, 0.03, 0.0], [180.94, 4.51, 1.34, 14.15, -0.01, 0.06]], "hardest_pull_eV_per_Å": 7.44, "at_a_rise_of_Å": 0.37, "as_SiF(OH)_comes_clear": {"angle_from_the_normal_deg": 24, "kinetic_energy_of_its_sideways_motion_eV": 0.27, "kinetic_energy_of_its_rotation_and_vibration_eV": 2.77, "kinetic_energy_of_the_slab_eV": 1.48, "largest_move_of_an_atom_of_the_slab_Å": 1.13}}, "least_energy_of_a_particle_that_could_give_the_kick": {"about": "By the kinematics of one elastic head-on collision, from the r²SCAN threshold. They hold only for one direct hit from behind the atom, as by an electron that has crossed a thin foil, and aren't thresholds for a plasma's ions.", "an_ion_eV": {"He": 43.7, "Ne": 19.6, "Ar": 19.7, "Kr": 25.4, "Xe": 32.9}, "an_electron_keV": 204.0}, "tests_of_the_method": {"The frozen removal energy in r²SCAN on a shifted 2×2 mesh": {"eV": 21.54, "difference_eV": 0.0, "difference_%": 0.0}}, "structure": {"about": "In Å, with atoms counted from 0.", "cell": [[12.878, 0.0, 0.0], [-6.439, 11.153, 0.0], [0.0, 0.0, 25.4]], "symbols": ["Si", "Si", "Si", "Si", "Si", "Si", "Si", "O", "O", "O", "O", "O", "O", "O", "O", "O", "O", "O", "O", "O", "O", "Si", "Si", "Si", "Si", "Si", "Si", "Si", "O", "O", "O", "O", "O", "O", "O", "O", "O", "O", "O", "O", "O", "O", "H", "H", "H", "H", "H", "H", "H", "H", "H", "H", "H", "H", "H", "H", "O", "O", "O", "O", "O", "O", "O", "O", "O", "O", "O", "O", "O", "O", "Si", "Si", "Si", "Si", "Si", "Si", "Si", "O", "O", "O", "O", "O", "O", "O", "O", "O", "O", "O", "O", "O", "O", "Si", "Si", "Si", "Si", "Si", "Si", "Si", "O", "O", "O", "O", "O", "O", "O", "O", "O", "O", "O", "O", "O", "O", "Si", "Si", "Si", "Si", "Si", "Si", "Si", "O", "O", "O", "O", "O", "O", "O", "H", "H", "H", "O", "O", "O", "O", "O", "O", "O", "H", "H", "H", "H", "F", "H", "H", "H", "H", "H", "H", "H", "H"], "positions": [[-0.493, 2.562, 3.098], [-1.413, 7.342, 3.098], [4.106, 0.968, 3.098], [3.186, 5.748, 3.098], [2.267, 10.528, 3.098], [7.786, 4.155, 3.098], [6.866, 8.935, 3.098], [0.478, 3.7, 3.697], [-0.442, 8.48, 3.697], [5.077, 2.107, 3.697], [4.157, 6.887, 3.697], [9.677, 0.514, 3.697], [8.757, 5.293, 3.697], [-5.042, 10.073, 3.697], [-2.709, 11.097, 4.291], [2.81, 4.724, 4.291], [1.891, 9.504, 4.291], [7.41, 3.131, 4.291], [6.49, 7.911, 4.291], [-0.869, 1.538, 4.291], [-1.789, 6.317, 4.291], [-3.974, 10.299, 4.89], [1.545, 3.926, 4.89], [0.625, 8.706, 4.89], [6.144, 2.333, 4.89], [5.224, 7.113, 4.89], [10.744, 0.739, 4.89], [-3.054, 5.519, 4.89], [0.299, 1.628, 2.0], [-0.621, 6.408, 2.0], [4.898, 0.035, 2.0], [3.978, 4.815, 2.0], [3.058, 9.595, 2.0], [8.578, 3.222, 2.0], [7.658, 8.001, 2.0], [-1.658, 3.46, 2.441], [-2.578, 8.24, 2.441], [2.942, 1.867, 2.441], [2.022, 6.647, 2.441], [7.541, 0.274, 2.441], [6.621, 5.054, 2.441], [5.701, 9.833, 2.441], [0.004, 0.703, 2.009], [-0.916, 5.483, 2.009], [-1.836, 10.263, 2.009], [3.683, 3.89, 2.009], [2.764, 8.669, 2.009], [8.283, 2.296, 2.009], [7.363, 7.076, 2.009], [10.314, 3.192, 2.192], [-3.484, 7.972, 2.192], [2.035, 1.599, 2.192], [1.115, 6.379, 2.192], [6.634, 0.006, 2.192], [5.714, 4.786, 2.192], [4.794, 9.565, 2.192], [2.001, 2.515, 5.517], [1.099, 7.302, 5.519], [6.61, 0.917, 5.495], [5.688, 5.7, 5.507], [4.779, 10.485, 5.513], [10.293, 4.113, 5.521], [-3.501, 8.891, 5.507], [-4.648, 11.144, 6.093], [0.876, 4.774, 6.092], [-0.077, 9.543, 6.077], [5.473, 3.179, 6.095], [4.56, 7.963, 6.096], [10.066, 1.585, 6.087], [9.148, 6.372, 6.09], [1.751, 1.472, 6.727], [0.85, 6.255, 6.728], [-0.115, 11.026, 6.696], [5.447, 4.664, 6.725], [4.532, 9.447, 6.728], [10.037, 3.064, 6.724], [-3.749, 7.855, 6.725], [0.311, 1.655, 7.437], [-0.588, 6.446, 7.436], [4.879, 0.089, 7.377], [4.022, 4.873, 7.452], [3.088, 9.656, 7.424], [8.598, 3.258, 7.425], [7.705, 8.084, 7.448], [2.896, 1.703, 7.846], [2.005, 6.473, 7.838], [7.459, 0.072, 7.823], [6.61, 4.889, 7.826], [5.68, 9.671, 7.846], [-1.693, 3.27, 7.847], [-2.589, 8.07, 7.83], [-0.422, 2.572, 8.547], [-1.313, 7.387, 8.533], [4.186, 1.008, 8.512], [3.275, 5.791, 8.556], [2.318, 10.574, 8.506], [7.879, 4.194, 8.531], [6.962, 8.998, 8.56], [0.627, 3.649, 9.113], [-0.254, 8.477, 9.062], [5.261, 2.086, 9.041], [4.309, 6.886, 9.13], [9.749, 0.596, 8.998], [8.953, 5.269, 9.064], [-4.889, 10.097, 9.138], [3.752, 0.165, 9.815], [2.787, 4.939, 9.837], [1.893, 9.751, 9.829], [7.403, 3.36, 9.83], [6.483, 8.139, 9.838], [-0.926, 1.718, 9.836], [-1.784, 6.562, 9.84], [-3.91, 10.433, 10.393], [1.557, 4.045, 10.381], [0.654, 8.852, 10.353], [6.161, 2.459, 10.335], [5.298, 7.186, 10.382], [10.617, 0.957, 10.301], [-3.024, 5.663, 10.351], [1.738, 0.198, 11.481], [0.641, 4.968, 11.377], [-0.273, 9.776, 11.341], [5.239, 3.366, 11.338], [4.464, 7.917, 11.571], [9.746, 1.866, 11.328], [8.91, 6.56, 11.341], [1.071, -0.289, 12.026], [4.278, 3.186, 11.353], [3.498, 7.976, 11.481], [2.313, 2.82, 11.117], [1.376, 7.617, 11.1], [6.907, 1.231, 11.083], [6.133, 5.922, 10.973], [6.484, 9.722, 12.79], [-2.279, 4.435, 11.103], [-3.171, 9.156, 11.064], [5.714, 5.073, 11.233], [5.685, 9.357, 12.37], [6.747, 9.095, 13.472], [-1.228, 9.568, 11.354], [11.071, -0.373, 11.034], [8.789, 1.656, 11.377], [1.946, 1.934, 11.339], [-3.58, 8.28, 11.235], [7.95, 6.357, 11.299], [6.523, 0.343, 11.263], [0.988, 6.736, 11.284], [-2.705, 3.577, 11.308], [-0.318, 4.781, 11.382]], "held_atoms": [0, 1, 2, 3, 4, 5, 6, 7, 8, 9, 10, 11, 12, 13, 14, 15, 16, 17, 18, 19, 20, 21, 22, 23, 24, 25, 26, 27, 28, 29, 30, 31, 32, 33, 34, 35, 36, 37, 38, 39, 40, 41, 42, 43, 44, 45, 46, 47, 48, 49, 50, 51, 52, 53, 54, 55], "kicked_atoms": [117], "direction_of_the_kick": [0, 0, 1], "moves_of_over_0.2_Å_by_the_end_of_the_trial_at_19.6_eV": {"O 56": [0.21, 0.06, -0.12], "O 77": [0.05, 0.37, -0.36], "Si 91": [-0.04, -0.15, -0.17], "O 98": [-0.2, -0.56, 0.44], "O 101": [-0.03, -0.13, 0.19], "O 106": [-0.15, -0.21, 0.02], "O 107": [-0.14, 0.15, 0.02], "O 110": [-0.22, -0.57, -0.56], "Si 113": [-0.08, -0.21, 0.13], "Si 117": [0.71, 1.2, 4.89], "O 119": [0.2, -0.07, 0.15], "O 121": [-0.02, -0.15, 0.16], "O 124": [2.46, 0.79, 4.89], "H 126": [0.18, -0.04, 0.14], "H 128": [0.07, 0.17, 0.18], "O 129": [0.05, -0.04, 0.23], "O 131": [-0.37, -0.05, 0.1], "O 133": [0.6, 0.0, 0.52], "O 134": [-0.24, -0.04, 0.08], "H 137": [0.45, 0.21, 1.01], "H 138": [0.75, -0.11, 0.3], "H 139": [-0.03, -0.16, 0.14], "F 140": [-0.23, 1.18, 3.77], "H 141": [3.78, 0.64, 5.88], "H 142": [0.1, -0.02, 0.33], "H 145": [-0.24, -0.11, -0.04], "H 147": [-0.17, -0.07, -0.08]}}, "run_times": ["r²SCAN relaxation in VASP (149 atoms): 1,128 s on 32 vCPUs (AMD EPYC).", "single point in VASP (r²SCAN), 7 runs (145 to 149 atoms): 154 to 1,693 s each on 32 vCPUs (AMD EPYC, Intel Xeon).", "single points of a free atom or molecule in VASP, in several spin states (r²SCAN), 4 runs (1 to 4 atoms): 33 to 204 s each on 16 vCPUs (AMD EPYC, Intel Xeon).", "a leg of a r²SCAN trajectory in VASP, 25 runs (149 atoms): 1,406 to 5,119 s each on 32 vCPUs (AMD EPYC, Intel Xeon).", "single points in VASP (r²SCAN, r²SCAN+rVV10, PBEsol, RPBE), 2 runs (148 to 149 atoms): 161 to 850 s each on 32 vCPUs (AMD EPYC, Intel Xeon).", "single points of a free atom or molecule in VASP, in several spin states (r²SCAN, r²SCAN+rVV10, PBEsol, RPBE) (1 atoms): 51 s on 16 vCPUs (AMD EPYC).", "r²SCAN single point in VASP, with Bader's charges by critic2 (149 atoms): 124 s on 32 vCPUs (AMD EPYC).", "single points in VASP (r²SCAN, HSE06), 2 runs (148 to 149 atoms): 502 to 2,122 s each on 32 vCPUs (AMD EPYC, Intel Xeon).", "single points of a free atom or molecule in VASP, in several spin states (r²SCAN, HSE06) (1 atoms): 46 s on 16 vCPUs (AMD EPYC)."]}